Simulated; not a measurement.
{"property": "XPS core-level shifts at a defect", "host": "wurtzite ZnO", "formula": "ZnO", "space_group": "P6_3mc", "defect": "Te on a site of O", "symbol": "Te_O(0)", "charge": 0, "series": ["Core-level shifts of the host's atoms around a guest on a site of O in wurtzite ZnO"], "method": "Every value is calculated by DFT, and not measured, in the plane-wave PAW program VASP 6.6.1. The cell has 140 sites, on a lattice from r²SCAN in our DFT code, with one mean-value k-point, a cutoff of 410 eV, a finer grid for the density than usual and the PAW files O, Te_GW and Zn. The start is the lowest state of this charge in an earlier search of many sites, shapes and spins, in r²SCAN and HSE06. Its relaxation is in the meta-GGA r²SCAN, as a closed shell. That state's bonds, charges and core levels are used to choose at most three atoms, within 5.5 Å of the defect. On that structure, r²SCAN, the screened hybrid HSE06 and the GGA PBEsol give each one's binding energy as the difference of two total energies (ΔSCF), without and with a whole core hole. Its electron leaves the cell, the valence electrons relax, and the atoms and the other core electrons are held. The hole has no spin, and there is no spin–orbit coupling. Such an energy holds a constant of the PAW file, so only its shift is given, from a reference in the same supercell. Our own code aligns each cell with the perfect one by its far atoms' core levels, and takes out the potential of a charged defect's images, as Kumagai and Oba's point charges (Phys. Rev. B 89, 195205) in the crystal's calculated static permittivity. Bader charges are from critic2, with the smooth valence density summed in the whole density's basins, so they can differ from all-electron ones. The warm-ups start from neutral atoms' density, which in a charged cell draws a harmless warning from VASP's mixer (BRMIX).", "definitions": "A positive shift is to a higher binding energy. It's that between two peaks of one sample, with one Fermi level, in the limit of few defects. A defect that moves the Fermi level also moves all the peaks together, which isn't counted. A charged defect's own potential is counted, with no screening by free carriers or by a nearby defect of the other sign. The initial-state part is from the Kohn–Sham core level in the ground state, and the screening part is the rest, which is negative where the electrons screen the hole better than at the reference. The final state is the one that an SCF with a closed shell reached, and there are no satellites, widths or intensities. Few atoms lie beside a dilute defect, so a shift doesn't show that its peak could be seen. A small v is a vacancy.", "lab_check": "This method missed its lab check, whose mark was a mean miss of 25%. On 36 shifts of a host's atom with one or two known bonds changed, r²SCAN's mean miss was 0.63 eV, or 56% of the measured shifts' mean size (59% in HSE06 and 52% in PBEsol). Of the 34 that were measured at 0.3 eV or more, it gave 33 the right sign and 1 almost no shift, but it gave the smaller shift of Si–H in silicon the wrong sign. All are lines of O, C, Si, Ge or As, so no metal's line was checked, and none was measured at a lone defect in a bulk crystal. They are of the same bond at a surface, at an interface or in a film, where its strain, screening and charge differ. Our shift was too large in 13 of the 14 where our defect was charged (mostly O–H), and too small in 15 of the 22 where it was neutral. On 6 shifts between two forms of a guest, mostly in heavily doped or implanted samples, r²SCAN's mean miss was 2.55 eV (89%), with every sign right. Most of that miss is from two shifts in SiO₂ between forms of opposite charge, which it made about 2.5 times too large.", "known_error": "In our tests in r²SCAN, a cell about twice as large moved 35 shifts at 16 charged defects by a mean 0.02 eV (1.5% of their mean size) and at most 0.08, and 12 shifts at 6 neutral ones by a mean 0.04 eV (6%) and at most 0.15, at a deep defect in silicon. A cutoff of 600 eV with harder PAW files for the light elements moved 20 shifts by a mean 0.01 eV (0.7%). Like atoms' core levels in the perfect cells differ by up to 0.04 eV, and mostly by under 0.01, so a shift of under 0.1 eV means little. Searching 47 defects again, with three times the random moves, found a state that was over 0.1 eV lower at 5 of their 154 stable charges (3%), all in oxides.", "notes": ["Te's own line isn't given, as this defect is the reference for Te's other forms in this crystal."], "lines": [{"line": "Zn 2p", "atom": "Zn2", "which": "the Zn whose bonds the defect changes most, or one of several such, which is on or near a site of its own, 2.5 Å from the nearest part of the defect", "neighbours_in_r²SCAN": "3 O at 1.96 Å and 1 Te at 2.47 Å", "Bader_charge_in_r²SCAN_e": 1.1, "against": "the line of Zn in the perfect crystal", "shift_eV": {"r²SCAN": 0.23, "HSE06": 0.2, "PBEsol": 0.23}, "agreement_between_methods": "The three methods agree on the sign. They span 0.03 eV, or 14% of their mean size.", "parts_in_r²SCAN_eV": {"initial_state": 0.71, "screening": -0.48}, "alignment_and_images_included_in_r²SCAN_eV": 0.17, "reference_sites_in_r²SCAN": [{"neighbours": "4 O at 1.97 to 1.98 Å", "Bader_charge_e": 1.27}]}, {"line": "O 1s", "atom": "O17", "which": "of the O at and around the defect, the one with the largest initial-state shift, which is on or near a site of its own, 5.1 Å from the nearest part of the defect", "neighbours_in_r²SCAN": "5 Zn at 2.00 to 2.59 Å", "Bader_charge_in_r²SCAN_e": -1.29, "against": "the line of O in the perfect crystal", "shift_eV": {"r²SCAN": 0.05, "HSE06": 0.07, "PBEsol": 0.04}, "agreement_between_methods": "The three methods agree that it's within 0.1 eV of zero. They span 0.03 eV.", "parts_in_r²SCAN_eV": {"initial_state": 0.15, "screening": -0.1}, "alignment_and_images_included_in_r²SCAN_eV": 0.17, "reference_sites_in_r²SCAN": [{"neighbours": "4 Zn at 1.97 to 1.98 Å", "Bader_charge_e": -1.27}]}], "structure_in_r²SCAN": {"shape": "One Te lies on a 4-fold site of O, with 4 Zn at 2.47 to 2.50 Å.", "largest_force_eV_per_Å": 0.03, "triplet_above_the_closed_shell_at_this_structure_and_k_point_eV": 1.92, "nearest_and_most_shifted_atoms": {"columns": "atom, x, y and z (Å from the defect's middle), Bader charge (e), and initial-state shift (eV; O 1s and Zn 2p) from its own site in the perfect crystal, or for one of the defect's own atoms from its reference", "rows": ["Te1 0.000 0.000 0.000 -0.61 –", "Zn2 0.003 2.300 0.902 +1.10 +0.71", "Zn3 -1.981 -1.175 0.893 +1.10 +0.69", "Zn4 1.985 -1.174 0.889 +1.10 +0.69", "Zn5 0.004 -0.014 -2.495 +1.14 +0.59", "Zn6 0.002 -0.020 3.239 +1.29 +0.13", "O7 0.003 1.954 -2.676 -1.27 -0.12", "O8 -1.693 -1.000 -2.686 -1.27 -0.11", "O9 1.701 -1.001 -2.687 -1.27 -0.12", "O10 -3.361 -0.026 0.096 -1.27 -0.04", "O11 3.366 -0.025 0.095 -1.27 -0.03", "O12 -1.676 2.934 0.105 -1.27 -0.02", "O13 1.683 2.934 0.104 -1.27 -0.01", "O14 -1.694 -2.940 0.088 -1.27 +0.00", "O15 1.700 -2.940 0.087 -1.27 +0.00", "O16 0.003 1.937 2.832 -1.27 -0.01", "O17 0.003 -0.013 -5.089 -1.29 +0.15"]}, "primitive_cell_Å": ["3.2354 0.0000 0.0000", "-1.6177 2.8020 0.0000", "0.0000 0.0000 5.2115"], "supercell_matrix": [[2, 4, -1], [1, -3, -1], [-4, -3, -1]], "nearest_image_Å": 12.4}, "run_times": ["r²SCAN relaxation in VASP, with core levels and a triplet's single point (140 atoms): 1,184 s on 16 vCPUs (AMD EPYC).", "r²SCAN relaxation of the perfect cell in VASP, with core levels (140 atoms): 606 s on 16 vCPUs (AMD EPYC).", "r²SCAN single point in VASP, and its Bader charges in critic2, 2 runs (140 atoms): 519 to 525 s each on 16 vCPUs (AMD EPYC).", "r²SCAN single points without a core hole and with each, in VASP, from a semilocal warm-up, 3 runs (140 atoms): 648 to 1,048 s each on 16 vCPUs (AMD EPYC).", "HSE06 single point without a core hole, in VASP, from a semilocal warm-up, 2 runs (140 atoms): 999 to 1,189 s each on 16 vCPUs (AMD EPYC, Intel Xeon).", "HSE06 single point with a core hole, in VASP, from a semilocal warm-up, 4 runs (140 atoms): 1,057 to 1,996 s each on 16 vCPUs (AMD EPYC, Intel Xeon).", "PBEsol single points without a core hole and with each, in VASP, from a semilocal warm-up, 3 runs (140 atoms): 457 to 560 s each on 16 vCPUs (AMD EPYC, Intel Xeon).", "PBEsol single point without a core hole, in VASP, from a semilocal warm-up (140 atoms): 241 s on 16 vCPUs (AMD EPYC)."]}